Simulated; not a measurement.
{"formula": "Ba2YCu4O8", "space_group": "Cmmm", "property": "relaxed structure and ground state", "method": {"name": "BEEF-vdW", "program": "VASP 6.6.1", "in_general": "The crystal is relaxed with density functional theory in VASP, a plane-wave PAW code, using BEEF-vdW, a nonlocal van der Waals functional that was trained on molecules, solids and surfaces, with spin. DFT starts from a learned potential's guess (PET-MAD or PET-OMat) where that lies near the starting structure, and from the starting structure too where the guess goes far. A few collinear magnetic orders are tried wherever a moment survives, and the relaxation keeps the starting symmetry unless such an order lowers it. All this is at 0 K, for perfectly ordered crystals, without zero-point energy, spin–orbit coupling or a Hubbard U. VASP gives the energies, forces and stresses, and our own optimiser moves the atoms and the cell, with the stress corrected for the finite cutoff."}, "structure": {"cell": {"a": 3.927, "b": 27.749, "c": 3.891}, "sites": [["Ba", "4i", 0, 0.135, 0], ["Y", "2a", 0, 0, 0], ["Cu", "4j", 0, 0.2872, 0.5], ["Cu", "4j", 0, 0.4396, 0.5], ["O", "4i", 0, 0.4486, 0], ["O", "4j", 0, 0.0518, 0.5], ["O", "4j", 0, 0.2185, 0.5], ["O", "4j", 0, 0.354, 0.5]], "relaxed_in": "BEEF-vdW", "starting_structure": "a measured one from the Crystallography Open Database", "before_relaxation": {"space_group": "Cmmm", "cell": {"a": 3.871, "b": 27.231, "c": 3.84}, "sites": [["Ba", "4i", 0, 0.135, 0], ["Y", "2a", 0, 0, 0], ["Cu", "4j", 0, 0.287, 0.5], ["Cu", "4j", 0, 0.4386, 0.5], ["O", "4i", 0, 0.4475, 0], ["O", "4j", 0, 0.0521, 0.5], ["O", "4j", 0, 0.2182, 0.5], ["O", "4j", 0, 0.3544, 0.5]]}}, "values": {"volume_Å3_per_atom": 14.13, "density_g_per_cm3": 5.84, "formation_energy_eV_per_atom": -1.7, "band_gap_eV": 0.0, "magnetic_order": "none"}, "measured": ["Measured at 295 K: a = 3.871 Å, b = 27.231 Å and c = 3.840 Å (Lightfoot et al., Acta Crystallographica C, 1991; COD 1000031). The relaxed volume is 4.8% larger. In the measured cell, the relaxed fractional coordinates put every atom within 0.03 Å of its measured place."], "notes_on_the_results": {"notes": ["Relaxed Ba₂YCu₄O₈: space group Cmmm, 15 atoms in the primitive cell, 14.13 Å³ per atom, 5.84 g/cm³", "Neighbours: Ba has 10 O at 2.78 to 3.04 Å. Y has 8 O (4 at 2.42 and 4 at 2.43 Å) [YO₈ cube]. Cu1 has 4 O (1 at 1.85, 1 at 1.90 and 2 at 1.97 Å) [CuO₄ square, angles 85 to 95°]. Cu2 has 5 O (2 at 1.96, 2 at 1.98 and 1 at 2.38 Å) [CuO₅ square pyramid]. O1 and O2 have 2 Cu at 1.96 to 1.98 Å (165 to 166° apart), 2 Y at 2.42 to 2.43 Å and 2 Ba at 3.02 to 3.04 Å. O3 has 3 Cu (1 at 1.90 and 2 at 1.97 Å) and 2 Ba at 3.03 Å. O4 has 2 Cu at 1.85 and 2.38 Å (180° apart) and 4 Ba at 2.78 Å. The shortest Cu–Cu distance is 2.85 Å, Y–Cu 3.23 Å, Ba–Cu 3.45 Å, Ba–Y 3.75 Å, Ba–Ba 3.89 Å and Y–Y 3.89 Å.", "Formation energy: −1.700 eV per atom, from bcc Ba (space group Im-3m), hcp Y (space group P6_3/mmc), fcc Cu (space group Fm-3m) and O₂ molecules.", "Magnetism: no moments. No lower state came from starting with parallel or opposed spins. The first, coarse run had moments, which died in the relaxation.", "Band gap (BEEF-vdW): none, so it is a metal. The density of states at the Fermi level, averaged over about 0.1 eV, is 0.24 per eV per atom."]}, "run_times": {"this_calculation": ["VASP, BEEF-vdW single point, 13 runs: from 64 s (15 atoms, 77 k-points, light settings) to 7.7 min (30 atoms, 50 k-points, spin-polarised, light settings) on 32 vCPUs, summing to 38 min.", "The learned potential PET-OMat, finite-difference Hessian to precondition DFT's relaxation, 2 runs (15 atoms): 9 to 12 s each on 4 vCPUs (AMD EPYC).", "VASP, BEEF-vdW relaxation, 2 runs (15 atoms, 112 k-points, spin-polarised): 13 min (3 steps) and 20 min (7 steps) on 32 vCPUs (AMD EPYC).", "VASP, BEEF-vdW single point with band energies (15 atoms, 196 k-points, bands at 129 k-points): 4.8 min on 32 vCPUs (AMD EPYC).", "Together these used 41 vCPU-hours."]}}